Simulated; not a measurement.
{"formula": "CsClO4", "space_group": "Pnma", "property": "Seebeck coefficient against doping and temperature", "of": {"carriers": "holes"}, "method": {"name": "Boltzmann equation at a constant relaxation time, on HSE06's bands with spin–orbit coupling, as our own script fitted them to its levels and r²SCAN's", "program": "The DFT code and BoltzTraP2 26.3.1", "known_error": "In our only tests with gaps over 1 eV in r²SCAN, on three oxides and TiCoSb, whose gaps reach 2.2 eV, it fell short of all 14 measured coefficients, typically by a third. Our checks add no k-points between the lines that a note describes, so a value can occasionally be off by several times what they show, above all where many bands cross near an edge, as in a supercell."}, "notes": ["Each mass is that of one parabolic band with as many holes and the same conductivity or Seebeck coefficient.", "The values without an axis are for grains of all orientations side by side.", "While one sign of carrier conducts, the coefficient depends on how the relaxation time changes with energy, and not on its length. The second set of values has scattering in proportion to the density of states, which in doped crystals missed measurements by more, nearly always falling short, and sometimes had the wrong sign.", "Doping only moves the Fermi level in the static crystal's bands, which is crude at 10²¹ per cm³. Phonon drag and polarons are left out, and whether the crystal can be so doped or so heated isn't calculated.", "The remaining notes are on the crystal's structure and ground state.", "The gap in r²SCAN is typically 20 to 30% too narrow, by our tests."], "caution": "Some of these results are doubtful; see the notes after them.", "structure": {"cell": {"a": 9.943, "b": 5.951, "c": 7.856}, "sites": [["Cs", "4c", 0.187, 0.25, 0.1621], ["Cl", "4c", 0.0603, 0.25, 0.6962], ["O", "4c", 0.1644, 0.25, 0.5674], ["O", "4c", 0.4288, 0.25, 0.8815], ["O", "8d", 0.0752, 0.0515, 0.8026]], "relaxed_in": "r²SCAN", "starting_structure": "a calculated one from the Materials Project"}, "values": {"net_doping_per_cm3": [1e+18, 1e+19, 1e+20, 1e+21], "seebeck_coefficient_microvolt_per_K": {"300 K": [861, 663, 464, 267], "600 K": [914, 716, 517, 319], "900 K": [932, 733, 535, 336]}, "seebeck_coefficient_with_scattering_by_density_of_states_microvolt_per_K": {"300 K": [857, 659, 461, 265], "600 K": [926, 727, 529, 331], "900 K": [951, 753, 554, 356]}, "seebeck_coefficient_by_axis_microvolt_per_K": {"a": {"300 K": [850, 652, 453, 255], "600 K": [908, 710, 511, 313], "900 K": [931, 733, 534, 335]}, "b": {"300 K": [872, 674, 475, 279], "600 K": [919, 720, 522, 323], "900 K": [932, 733, 535, 335]}, "c": {"300 K": [851, 653, 455, 256], "600 K": [910, 712, 514, 315], "900 K": [932, 733, 535, 336]}}, "conductivity_over_relaxation_time_1e18_per_ohm_m_s": {"300 K": [0.00061, 0.0061, 0.06, 0.57], "600 K": [0.00039, 0.0039, 0.039, 0.38], "900 K": [0.0003, 0.003, 0.03, 0.29]}, "conductivity_over_relaxation_time_by_axis_1e18_per_ohm_m_s": {"a": {"300 K": [0.00045, 0.0045, 0.045, 0.43], "600 K": [0.00027, 0.0027, 0.027, 0.26], "900 K": [0.0002, 0.002, 0.02, 0.2]}, "b": {"300 K": [0.00088, 0.0088, 0.088, 0.84], "600 K": [0.00061, 0.0061, 0.06, 0.59], "900 K": [0.00047, 0.0047, 0.047, 0.46]}, "c": {"300 K": [0.00048, 0.0048, 0.048, 0.45], "600 K": [0.00029, 0.0029, 0.029, 0.28], "900 K": [0.00022, 0.0022, 0.022, 0.22]}}, "fermi_level_below_the_valence_band_top_eV": {"300 K": [-0.22, -0.16, -0.1, -0.04], "600 K": [-0.48, -0.36, -0.24, -0.12], "900 K": [-0.75, -0.57, -0.39, -0.21]}, "conductivity_mass_in_electron_masses": {"300 K": [46, 46, 47, 49], "600 K": [72, 72, 72, 74], "900 K": [94, 95, 95, 96]}, "seebeck_mass_in_electron_masses": {"300 K": [17, 17, 17, 17], "600 K": [13, 13, 13, 13], "900 K": [9.9, 9.9, 9.9, 9.7]}, "highest_power_factor_over_relaxation_time_1e10_W_per_m_K2_s": {"300 K": 4.1, "600 K": 3.9, "900 K": 3.3}, "doping_at_that_power_factor_per_cm3": {"300 K": 1e+21, "600 K": 1e+21, "900 K": 1e+21}, "seebeck_coefficient_at_that_power_factor_microvolt_per_K": {"300 K": 267, "600 K": 319, "900 K": 336}, "gap_of_these_bands_eV": 7.73}, "ground_state": {"method": "r²SCAN", "program": "dft", "energy_above_hull_meV_per_atom": 16, "magnetic_order": "none"}, "notes_on_the_results": {"notes": ["The holes are so heavy that they may hop rather than move in bands, which the calculation assumes.", "The bands are r²SCAN's, corrected by a fit to HSE06's own levels at 36 k-points. Near the edges the fit misses a point that is left out of it by about 1 meV, on average.", "The bands have a gap of 7.73 eV, against a gap of 6.58 eV in r²SCAN with spin–orbit coupling.", "Within 0.3 eV of their top, the valence bands have maxima at the zone-boundary point k = (0, 0, 0.5) (one valley), at the zone-boundary point k = (0.5, 0, 0.5) (one valley, 0.01 eV lower), at the zone-boundary point k = (0, 0, 0.5) (one valley, shared by 2 bands, 0.03 eV lower), at Γ (one valley, shared by 2 bands, 0.05 eV lower) and further off at other points. Here k is in the reciprocal axes of the conventional cell. Valleys with a barrier of under 15 meV between them count as one. Where two bands cross, the interpolation can make the crossing look like a valley.", "The sums count the calculated bands' states within 1.2 eV of the band edges, with BoltzTraP2's limit on the Fermi function's argument (fd._FD_XMAX) set to 60. For the second set, our script finds the mean squared velocity at each energy in bins of 0.005 meV, on up to eight randomly shifted k-meshes.", "BoltzTraP2 interpolated the bands from 219 k-points that symmetry leaves distinct, and misses further points near the edges by about 1 meV. The crystal's lattice planes lie up to 9.9 Å apart, so each k-point near a band edge was put on a line of 12 across the zone, at right angles to those planes. As a check, the sums were repeated with lines of half as many, and with a Fourier series that is smoother from one line to the next, each time with other random shifts. That changes the given tables of Seebeck coefficients and conductivities by 5% or less, with a coefficient's size taken as at least 86 μV/K and at most 500.", "The highest power factor is sought among the dopings of 10¹⁷ to 10²¹ per cm³ that give the coefficient the carriers' own sign, and leave the Fermi level within 0.5 eV of the gap. At 300, 600 and 900 K it is still rising at one of those limits."]}, "run_times": {"this_property": ["r²SCAN+SOC single point with band energies, 5 runs (24 atoms, 24 k-points): from 10 s (bands at 6 k-points) to 42 s (bands at 57 k-points) on 16 vCPUs, summing to 2.1 min.", "Gaussian-process model of a hybrid's correction to the bands, 3 runs: 1 to 2 s each on 4 vCPUs (AMD EPYC), summing to 5 s.", "HSE06+SOC single point with band energies, 3 runs (24 atoms, 12 k-points, light settings): from 2.1 min to 3.1 min (both of those: bands at 9 k-points) on 32 vCPUs (Intel Xeon), summing to 7.9 min.", "r²SCAN+SOC single point with band energies, 2 runs (24 atoms, 24 k-points): 2.7 min (bands at 75 k-points) and 5.4 min (bands at 76 k-points) on 16 vCPUs (Intel Xeon).", "BoltzTraP2, band interpolation and Boltzmann transport, 3 runs (24 atoms, 16 bands): from 28 s to 30 s (both of those: 219 irreducible k-points) on 4 vCPUs (AMD EPYC), summing to 87 s.", "BoltzTraP2, band interpolation and search for valleys (24 atoms, 16 bands, 74 irreducible k-points): 4 s on 4 vCPUs (AMD EPYC).", "Together these used 7.0 vCPU-hours."]}}